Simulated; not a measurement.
{"formula": "InSb", "space_group": "P6_3mc", "property": "quasiparticle band gap", "method": {"name": "G₀W₀ from HSE06, without phonons or spin–orbit coupling", "program": "dft", "known_error": "In our tests on six crystals whose gaps in r²SCAN are too narrow to start from, G₀W₀ from HSE06 without spin–orbit coupling was 0.1 to 0.5 eV wider than the measured gap."}, "notes": ["Spin–orbit coupling on In and Sb can narrow the gap by tenths of an eV or more where their p or d states form a band edge, above all a degenerate one.", "The DFT code gives the quasiparticle levels, and our own scripts extrapolate them in plane waves and k-points and interpolate them onto a denser mesh of k-points.", "The remaining notes are on the crystal's structure and ground state.", "A real form can lie above another if it is made at high pressure or temperature. DFT can also misrank two forms, as r²SCAN puts rutile above anatase, and hcp Co above bcc."], "values": {"band_gap_eV": 0.39, "gap_type": "direct", "valence_top_at": "Γ", "conduction_bottom_at": "Γ", "least_direct_gap_eV": 0.39, "numerical_error_eV": 0.06, "quasiparticle_weight_at_valence_top": 0.75, "quasiparticle_weight_at_conduction_bottom": 0.76, "gap_between_the_same_states_in_HSE06_eV": 0.37, "gap_between_the_same_states_with_bare_exchange_eV": 4.5, "band_gap_with_spin_orbit_eV": null}, "measured": ["Measured on InSb (cubic, F-43m): band gap 0.18 eV (300 K).", "Measured on InSb (zincblende, F-43m): band gap 0.17 eV (300 K).", "Measured on InSb (zincblende, F-43m): band gap 0.18 eV (298 K).", "Measured on InSb (F-43m): band gap 0.17 eV (298 K)."], "structure": {"cell": {"a": 4.597, "c": 7.575}, "sites": [["In", "2b", "1/3", "2/3", 0], ["Sb", "2b", "1/3", "2/3", 0.3737]], "relaxed_in": "r²SCAN+rVV10", "starting_structure": "a calculated one from the Materials Project"}, "ground_state": {"method": "r²SCAN+rVV10", "program": "dft", "energy_above_hull_meV_per_atom": 9, "band_gap_eV": 0.13, "band_gap_with_spin_orbit_eV": 0.0, "magnetic_order": "none"}, "notes_on_the_results": {"notes": ["On 108 k-points, with the screening and the empty bands cut off at 100 eV, G₀W₀'s gap is an unconverged 0.48 eV. Extrapolating the mesh, from 48 and 108 points, changes that by −0.01 eV. Extrapolating the basis, by runs with harder PAW files and cutoffs of up to 400 eV on a coarser mesh, and by a remainder that is fitted to higher cutoffs in small cells, changes it by −0.08 eV. The numerical error is about ±0.06 eV, mostly from the basis.", "The gap with spin–orbit coupling isn't given as a value. The coupling leaves r²SCAN with little or no gap. Adding its shifts all the same would leave 0.24 eV, which may be far out.", "The remaining notes are on the crystal's structure and ground state.", "The crystal lies 9 meV per atom above another structure of this formula, a measured one (COD 9008853) in space group F-43m."]}, "run_times": {"this_property": ["G₀W₀@HSE06 quasiparticle energies with their ground state, 2 runs (4 atoms, 343 bands, 100 eV screening cutoff): 13 s (4 k-points) and 44 s (48 k-points) on 4 vCPUs (AMD EPYC).", "G₀W₀@HSE06 quasiparticle energies with their ground state, 4 runs (4 atoms): from 12 s (4 k-points, 709 bands, 165 eV screening cutoff) to 51 s (4 k-points, 2,560 bands, 400 eV screening cutoff) on 16 vCPUs (AMD EPYC), summing to 1.9 min.", "r²SCAN+rVV10 single point with band energies, 2 runs (4 atoms, 196 k-points): 8 s (bands at 2 k-points) and 11 s (bands at 20 k-points) on 4 vCPUs (AMD EPYC).", "r²SCAN single point, 2 runs (4 atoms): 12 s (75 k-points) and 14 s (320 k-points) on 4 vCPUs (Intel Xeon).", "r²SCAN single point with band energies, 3 runs (4 atoms, 196 k-points): from 8 s (bands at 2 k-points) to 25 s (bands at 90 k-points) on 4 vCPUs, summing to 46 s.", "r²SCAN+SOC single point with band energies (4 atoms, 144 k-points, with a search for the band edges over many further k-points): 12 s on 16 vCPUs (AMD EPYC).", "Together these used 43 vCPU-minutes."]}}